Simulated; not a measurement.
{"formula": "K2PbCd2Te4", "space_group": "C2/m", "property": "refractive index and optical absorption", "method": {"name": "r²SCAN+rVV10 by independent particles, moved to HSE06's gap, without excitons, local fields, phonons or spin–orbit coupling", "program": "dft", "known_error": "In our tests on 54 crystals with direct gaps over 1.2 eV, it missed the refractive index measured below the gap by 3% on average, while Abbe numbers were about a quarter too high, and absorption near the edge was often only half the measured."}, "notes": ["If p, d or f levels of Pb and Te form a band edge, spin–orbit coupling mixes them, which can brighten a weak or forbidden transition, though not one that parity forbids, and can shrink the spread between polarisations.", "The onsets share the error of HSE06's gap. In our tests on 56 compounds of Tl, Pb or Bi, HSE06 without spin–orbit coupling missed the measured gap by 0.5 eV on average, and was usually too wide.", "Coordinates of k are in the reciprocal axes of the conventional cell.", "The remaining notes are on the crystal's structure and ground state.", "With spin–orbit coupling a gap in r²SCAN+rVV10 is usually too narrow, so it needn't be nearer the real one than the gap without."], "caution": "Some of these results are doubtful; see the notes after them.", "structure": {"cell": {"a": 17.053, "b": 4.585, "c": 8.538, "beta": 110.17}, "sites": [["K", "4i", 0.1241, 0, 0.5519], ["Pb", "2a", 0, 0, 0], ["Cd", "4i", 0.3285, 0, 0.0171], ["Te", "4i", 0.2081, 0, 0.2008], ["Te", "4i", 0.4854, 0, 0.2584]], "relaxed_in": "r²SCAN+rVV10", "starting_structure": "a calculated one from the Alexandria database"}, "values": {"refractive_index_at_long_wavelengths": 2.73, "electronic_permittivity": 7.44, "refractive_index_at_589_nm": 3.13, "refractive_index_at_589_nm_by_polarisation": {"at 26° from c": 3.12, "at 47° from a": 3.13, "along b": 3.15}, "birefringence_at_long_wavelengths": 0.034, "birefringence_at_589_nm": 0.031, "abbe_number": null, "onset_of_direct_absorption_at_1_per_μm_eV": 2.36, "onset_above_band_gap_eV": 0.62, "onset_of_direct_absorption_at_10_per_μm_eV": 2.8, "direct_absorption_at_589_nm_per_μm": 0.1, "efficiency_of_an_ideal_solar_cell_0.5_μm_thick_by_direct_absorption_percent": 11.7}, "ground_state": {"method": "r²SCAN+rVV10", "program": "dft", "energy_above_hull_meV_per_atom": 6, "magnetic_order": "none"}, "notes_on_the_results": {"notes": ["Every transition is moved up by 0.34 eV, which makes the least direct gap 2.04 eV, as in HSE06. The band gap in HSE06 is 1.74 eV, and without phonons nothing is absorbed between the two.", "The transition across r²SCAN+rVV10's least direct gap, at a point near k = (0.01, 0.12, −0.49), is weak: its Kane energy 2|p|²/m is 0.02 eV, as a mean over polarisations. The first transition at that point whose mean Kane energy is 1 eV or more lies 1.13 eV higher.", "Direct absorption that is under 1 per μm, but can still matter in a thick piece, begins at the least direct gap of 2.04 eV.", "Some polarisation reaches 1 per μm at 2.29 eV, and at 2.44 eV all of them do, a spread of 0.15 eV. The first polarisation lies at 49° from a and the last along b, 90° apart.", "Up to 9 eV, the mean ε₂, smoothed by 0.1 eV, has a peak of 17 at 3.6 eV.", "Light of 589 nm lies above the direct gap, so the index there is the real part of a complex one, which we haven't tested and which can change fast with the wavelength. The mean index rises by 0.4769 from 656 to 486 nm, for an Abbe number of 4.5, which doesn't count, since the crystal absorbs at or near those wavelengths.", "Sunlight (AM1.5G) offers 21.4 mA/cm² above the band gap of 1.74 eV, of which a film 500 nm thick on a mirror, with no reflection at its front, absorbs 9.0 by direct transitions. With only the radiative loss of a perfect absorber with that gap, a film's efficiency would be 11.7%. With so indirect a gap a real film also absorbs with a phonon's help, as silicon does, and could be far more efficient.", "Spin–orbit coupling, which is left out, narrows the least direct gap by 0.30 eV, and may move the onsets by as much. The absorption at 589 nm could then be much stronger. A solar cell's efficiency could be far from this one.", "The remaining notes are on the crystal's structure and ground state.", "Spin–orbit coupling narrows the gap in r²SCAN+rVV10 little, if at all. In our tests on such compounds of Pb, Bi or Po, that gap was typically 20 to 30% narrower than HSE06's, which may itself be too wide."]}, "run_times": {"this_property": ["HSE06 single point with band energies (9 atoms, 72 k-points, bands at 9 k-points): 76 s on 16 vCPUs (Intel Xeon).", "r²SCAN+rVV10 single point with independent-particle optics (9 atoms, 60 k-points, 30-point k-mesh for the optics, 122 bands, k·p interpolation between the k-points): 75 s on 4 vCPUs (Intel Xeon).", "r²SCAN+rVV10 single point with independent-particle optics (9 atoms, 60 k-points, 1 k-point for the optics, 19 empty bands): 47 s on 4 vCPUs (Intel Xeon).", "Together these used 28 vCPU-minutes."]}}